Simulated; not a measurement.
{"formula": "Ba3SiAs4", "space_group": "Pnma", "property": "spin–orbit splittings at the band edges", "method": {"name": "r²SCAN with spin–orbit coupling", "program": "dft", "known_error": "In our tests on 11 semiconductors with no atom heavier than tellurium, r²SCAN's split-off energies were typically 5% under the measured ones (in Carrier and Wei, arXiv:cond-mat/0403409), while its gaps are usually too narrow, and its spin splittings have had only one test against measurement (Sakano et al., arXiv:1205.3005)."}, "notes": ["The bands, and so the gap, were made self-consistent with spin–orbit coupling, with no atom moved.", "The crystal has an inversion, which with time reversal keeps every level twofold, so no band's spins are split.", "Coordinates of k are in the reciprocal axes of the conventional cell.", "The remaining notes are on the crystal's structure and ground state.", "The gap in r²SCAN+rVV10 is typically 20 to 30% too narrow, by our tests."], "values": {"r²SCAN_gap_without_the_coupling_eV": 1.34, "r²SCAN_gap_with_the_coupling_eV": 1.3, "valence_top_at": "near k = (0.5, 0.08, 0)", "conduction_bottom_at": "near k = (0, 0.29, 0.5)", "valence_spin_splitting_meV": 0, "valence_spin_splitting_coefficient_α_eV_Å": 0, "conduction_spin_splitting_meV": 0, "conduction_spin_splitting_coefficient_α_eV_Å": 0}, "structure": {"cell": {"a": 8.595, "b": 10.958, "c": 10.051}, "sites": [["Ba", "4c", 0.1645, 0.25, 0.0892], ["Ba", "8d", 0.0301, 0.547, 0.3126], ["Si", "4c", 0.2722, 0.25, 0.5545], ["As", "4c", 0.051, 0.25, 0.4184], ["As", "4c", 0.2146, 0.25, 0.7771], ["As", "8d", 0.1335, 0.551, 0.9709]], "relaxed_in": "r²SCAN+rVV10", "starting_structure": "a calculated one from the Alexandria database"}, "ground_state": {"method": "r²SCAN+rVV10", "program": "dft", "energy_above_hull_meV_per_atom": 9, "magnetic_order": "none"}, "notes_on_the_results": {"notes": ["Without the coupling, neither edge is a threefold level that lies clear of the other bands, so no split-off energy is given."]}, "run_times": {"this_property": ["r²SCAN single point, 2 runs (32 atoms): 9 s (3×3×3 k-mesh) and 17 s (54 k-points) on 16 vCPUs (AMD EPYC).", "r²SCAN single point with band energies, 6 runs (32 atoms, 3×3×3 k-mesh): from 15 s (bands at 10 k-points) to 34 s (bands at 49 k-points) on 16 vCPUs, summing to 2.2 min.", "r²SCAN+SOC single point with band energies (32 atoms, 3×3×3 k-mesh, with a search for the band edges over many further k-points): 79 s on 16 vCPUs (AMD EPYC).", "Together these used 63 vCPU-minutes."]}}